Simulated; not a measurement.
{"formula": "AgAlGe2O6", "space_group": "C2/c", "property": "Seebeck coefficient against doping and temperature", "of": {"carriers": "holes"}, "method": {"name": "Boltzmann equation at a constant relaxation time, on r²SCAN's bands with spin–orbit coupling", "program": "The DFT code and BoltzTraP2 26.3.1", "known_error": "In our only tests with gaps over 1 eV in r²SCAN, on three oxides and TiCoSb, whose gaps reach 2.2 eV, it fell short of all 14 measured coefficients, typically by a third."}, "notes": ["BoltzTraP2 interpolated the bands from 135 k-points that symmetry leaves distinct, and misses further points near the edges by about 1 meV.", "Each mass is that of one parabolic band with as many holes and the same conductivity or Seebeck coefficient.", "The values without an axis are for grains of all orientations side by side. In so low a symmetry the axes are the conductivity's principal ones, which are found anew at each doping and temperature.", "While one sign of carrier conducts, the coefficient depends on how the relaxation time changes with energy, and not on its length. The second set of values has scattering in proportion to the density of states, which in doped crystals missed measurements by more, nearly always falling short, and sometimes had the wrong sign.", "The highest power factor is sought among the dopings of 10¹⁷ to 10²¹ per cm³ that give the coefficient the carriers' own sign, and leave the Fermi level within 0.5 eV of the gap.", "Doping only moves the Fermi level in the static crystal's bands, which is crude at 10²¹ per cm³. Phonon drag and polarons are left out, and whether the crystal can be so doped or so heated isn't calculated.", "The remaining notes are on the crystal's structure and ground state.", "r²SCAN puts Cu's and Ag's filled d levels too high, so such a compound's gap is typically 0.8 to 1.5 eV too narrow, and can close."], "values": {"net_doping_per_cm3": [1e+18, 1e+19, 1e+20, 1e+21], "seebeck_coefficient_microvolt_per_K": {"300 K": [665, 467, 272, 97], "600 K": [736, 537, 339, 144], "900 K": [767, 568, 370, 170]}, "seebeck_coefficient_with_scattering_by_density_of_states_microvolt_per_K": {"300 K": [605, 407, 214, 50], "600 K": [689, 490, 293, 102], "900 K": [730, 532, 334, 136]}, "seebeck_coefficient_by_axis_microvolt_per_K": {"best conducting": {"300 K": [659, 460, 266, 96], "600 K": [732, 534, 336, 142], "900 K": [763, 565, 366, 166]}, "second": {"300 K": [663, 465, 270, 86], "600 K": [729, 531, 333, 155], "900 K": [776, 578, 379, 179]}, "third": {"300 K": [681, 482, 287, 111], "600 K": [748, 550, 352, 137], "900 K": [763, 564, 366, 168]}}, "conductivity_over_relaxation_time_1e18_per_ohm_m_s": {"300 K": [0.006, 0.06, 0.58, 4.6], "600 K": [0.0039, 0.039, 0.38, 3.2], "900 K": [0.0027, 0.027, 0.26, 2.3]}, "conductivity_over_relaxation_time_by_axis_1e18_per_ohm_m_s": {"best conducting": {"300 K": [0.0083, 0.082, 0.8, 6.2], "600 K": [0.0052, 0.052, 0.51, 4.2], "900 K": [0.0035, 0.035, 0.34, 2.9]}, "second": {"300 K": [0.0054, 0.053, 0.52, 3.9], "600 K": [0.0034, 0.034, 0.33, 2.7], "900 K": [0.0023, 0.023, 0.23, 2.0]}, "third": {"300 K": [0.0043, 0.043, 0.43, 3.8], "600 K": [0.0032, 0.032, 0.31, 2.6], "900 K": [0.0022, 0.022, 0.22, 1.9]}}, "fermi_level_below_the_valence_band_top_eV": {"300 K": [-0.14, -0.08, -0.02, 0.07], "600 K": [-0.34, -0.22, -0.1, 0.03], "900 K": [-0.57, -0.39, -0.21, -0.02]}, "conductivity_mass_in_electron_masses": {"300 K": [4.7, 4.7, 4.8, 6.1], "600 K": [7.2, 7.2, 7.3, 8.8], "900 K": [11, 11, 11, 12]}, "seebeck_mass_in_electron_masses": {"300 K": [3.8, 3.8, 3.8, 3.5], "600 K": [3.3, 3.3, 3.2, 2.9], "900 K": [2.8, 2.8, 2.7, 2.5]}, "highest_power_factor_over_relaxation_time_1e10_W_per_m_K2_s": {"300 K": 5.7, "600 K": 7.3, "900 K": 6.8}, "doping_at_that_power_factor_per_cm3": {"300 K": 4e+20, "600 K": 6e+20, "900 K": 7e+20}, "seebeck_coefficient_at_that_power_factor_microvolt_per_K": {"300 K": 168, "600 K": 189, "900 K": 197}, "gap_of_these_bands_eV": 1.94}, "structure": {"cell": {"a": 9.997, "b": 10.932, "c": 5.432, "beta": 112.04}, "sites": [["Ag", "4e", 0, 0.0978, 0.25], ["Al", "4e", 0, 0.7855, 0.25], ["Ge", "8f", 0.1907, 0.417, 0.1875], ["O", "8f", 0.0928, 0.2894, 0.045], ["O", "8f", 0.1233, 0.1125, 0.6932], ["O", "8f", 0.1537, 0.4577, 0.4688]], "relaxed_in": "r²SCAN", "starting_structure": "a calculated one from the Alexandria database"}, "ground_state": {"method": "r²SCAN", "program": "dft", "energy_above_hull_meV_per_atom": 75, "magnetic_order": "none"}, "notes_on_the_results": {"notes": ["The bands have a gap of 1.94 eV, against a gap of 1.97 eV without spin–orbit coupling.", "Within 0.3 eV of their top, the valence bands have maxima at the zone-boundary point k = (0, 1, 0) (one valley) and at Γ (one valley, 0.22 eV lower). Here k is in the reciprocal axes of the conventional cell. Valleys with a barrier of under 15 meV between them count as one."]}, "run_times": {"this_property": ["r²SCAN+SOC single point with band energies, 3 runs (20 atoms, 36 k-points): from 38 s (bands at 42 k-points) to 1.7 min (bands at 51 k-points) on 16 vCPUs (Intel Xeon), summing to 3.2 min.", "BoltzTraP2, band interpolation and Boltzmann transport (20 atoms, 6 bands, 135 irreducible k-points): 4 s on 4 vCPUs (AMD EPYC).", "BoltzTraP2, band interpolation and search for valleys (20 atoms, 6 bands, 135 irreducible k-points): 3 s on 4 vCPUs (AMD EPYC).", "Together these used 51 vCPU-minutes."]}}